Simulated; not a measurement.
{"material": "amorphous Al₂Ge₂O₇ on 4H-SiC", "family": "amorphous insulators on GaN and silicon carbide", "design": {"channel": "4H-SiC", "host": "Ge", "guest": "Al", "share": 0.5, "nitrogen": 0}, "what": "one periodic stack of amorphous Al₂Ge₂O₇ and 4H-SiC(0001), with two interfaces", "formula": "Al20C120Ge20H24O82Si120", "method": "Quenched from the melt with the learned potential PET-MAD, and partly relaxed in r²SCAN with the channel's inner planes held. The barriers use this stack's line-up, HSE06 edges for the channel, and dielectric-dependent PBE0 edges for the vibrating glass. The channel is two mirrored halves, whose backs are capped with hydrogen and face each other across a gap.", "check_against_measurements": {"summary": "Barriers for holes were compared with 18 photoemission values from three groups, mostly of simple oxides on GaN. A change of insulator within one group's values was 0.63 eV off, against 1.03 eV for predicting no change, but among the metal oxides alone it was hardly better than predicting no change. Barriers for electrons failed the same check (1.6 eV off, no better than no change), and oxynitrides, the interface's own dipole and the other properties are unchecked.", "properties": {"barrier for holes": {"bar": "missed, with an error in a change of 0.63 eV, where 0.5 was allowed and predicting no change gives 1.03", "least_change_taken_as_resolved": "0.65 eV"}}, "failed": {"barrier for electrons": "an error in a change of 1.63 eV, against a bar of 0.50 and 1.60 for predicting no change"}}, "known_limit": "Against 12 measured cases on GaN and SiC, ten of this method's conduction edges were within about 0.8 eV, as often high as low. MgO's was about 3 eV too low, and that of an oxide of Al and Ti 1.5 eV too high. So a change in the barrier for electrons between insulators was no better than predicting none.", "caveats": ["By our own rule, a cell is partly crystallised if its cations' strongest Bragg peak is over half a perfect crystal's. Glassy ones have 0.15 to 0.4 of it, and some lie between.", "The hybrid's gaps of these glasses can miss those of real films by about 2 eV either way. Silica's is 9.9 eV against a measured 8.9 (Afanas'ev and Stesmans, 2000), and MgO's barriers on GaN are 2.3 eV for holes and 0.1 for electrons, against a measured 1.2 and 2.8 (Supardan and colleagues, 2019)."], "against_photoemission": "This very pair wasn't compared. In the check's Al₂O₃ on 4H-SiC, the insulator's conduction edge over the channel's valence edge is 0.82 eV below one group's measured value, and the barrier for holes is 0.71 eV above one group's measured value. In the check's Al₂Hf₂O₇ on 4H-SiC, the insulator's conduction edge over the channel's valence edge is 0.24 eV below one group's measured value, and the barrier for holes is 1.01 eV above one group's measured value. This design may miss by another amount.", "quench_ps": 13.8, "partly_crystallised": false, "strongest_bragg_peak_of_the_cations": 0.245, "barriers_ev": {"electrons": null, "holes": null}, "r2scan_gap_at_one_k_point_ev": 0.001, "largest_force_left_ev_angstrom": 0.074, "structure_from_learned_potential": {"lattice_angstrom": [[9.228, 5.328, 0.0], [-9.228, 5.328, 0.0], [0.0, 0.0, 45.723]], "sites_fractional": [["Si", 0.0005, 0.501, 0.5994], ["Si", 0.1642, 0.8322, 0.5976], ["Si", 0.9998, 0.9991, 0.5993], ["Si", 0.169, 0.3354, 0.5988], ["Si", 0.3327, 0.664, 0.6002], ["Si", 0.331, 0.167, 0.599], ["Si", 0.4967, 0.4952, 0.5989], ["Si", 0.6617, 0.8285, 0.6013], ["Si", 0.4934, 0.001, 0.6015], ["Si", 0.6716, 0.3404, 0.6012], ["Si", 0.8339, 0.6673, 0.5983], ["Si", 0.8384, 0.1629, 0.6034], ["C", 0.1676, 0.666, 0.5856], ["C", 0.331, 0.9999, 0.5851], ["C", 0.1644, 0.1658, 0.5848], ["C", 0.3346, 0.5014, 0.5844], ["C", 0.498, 0.8349, 0.5869], ["C", 0.502, 0.3321, 0.5856], ["C", 0.665, 0.6645, 0.5859], ["C", 0.8304, 0.996, 0.5867], ["C", 0.6685, 0.1672, 0.5893], ["C", 0.8352, 0.5016, 0.5849], ["C", 0.9991, 0.8335, 0.5846], ["C", 0.9987, 0.3325, 0.5866], ["Si", 0.1671, 0.6662, 0.5444], ["Si", 0.3333, 0.0001, 0.5443], ["Si", 0.1661, 0.1664, 0.5442], ["Si", 0.3335, 0.5004, 0.5441], ["Si", 0.4998, 0.8339, 0.5453], ["Si", 0.5007, 0.3333, 0.5446], ["Si", 0.666, 0.6663, 0.5446], ["Si", 0.8325, 0.9995, 0.5452], ["Si", 0.6673, 0.1666, 0.5461], ["Si", 0.8333, 0.4998, 0.5442], ["Si", 0.9997, 0.8336, 0.5439], ["Si", 0.9991, 0.3326, 0.5451], ["C", 0.1667, 0.5, 0.5306], ["C", 0.3333, 0.8333, 0.5306], ["C", 0.1667, 1.0, 0.5306], ["C", 0.3333, 0.3333, 0.5306], ["C", 0.5, 0.6667, 0.5306], ["C", 0.5, 0.1667, 0.5306], ["C", 0.6667, 0.5, 0.5306], ["C", 0.8333, 0.8333, 0.5306], ["C", 0.6667, 1.0, 0.5306], ["C", 0.8333, 0.3333, 0.5306], ["C", 0.0, 0.6667, 0.5306], ["C", 0.0, 0.1667, 0.5306], ["Si", 0.1667, 0.5, 0.4892], ["Si", 0.3333, 0.8333, 0.4892], ["Si", 0.1667, 1.0, 0.4892], ["Si", 0.3333, 0.3333, 0.4892], ["Si", 0.5, 0.6667, 0.4892], ["Si", 0.5, 0.1667, 0.4892], ["Si", 0.6667, 0.5, 0.4892], ["Si", 0.8333, 0.8333, 0.4892], ["Si", 0.6667, 1.0, 0.4892], ["Si", 0.8333, 0.3333, 0.4892], ["Si", 0.0, 0.6667, 0.4892], ["Si", 0.0, 0.1667, 0.4892], ["C", 0.1667, 0.6667, 0.4754], ["C", 0.3333, 0.0, 0.4754], ["C", 0.1667, 0.1667, 0.4754], ["C", 0.3333, 0.5, 0.4754], ["C", 0.5, 0.8333, 0.4754], ["C", 0.5, 0.3333, 0.4754], ["C", 0.6667, 0.6667, 0.4754], ["C", 0.8333, 0.0, 0.4754], ["C", 0.6667, 0.1667, 0.4754], ["C", 0.8333, 0.5, 0.4754], ["C", 0.0, 0.8333, 0.4754], ["C", 0.0, 0.3333, 0.4754], ["Si", 0.1667, 0.6667, 0.4341], ["Si", 0.3333, 0.0, 0.4341], ["Si", 0.1667, 0.1667, 0.4341], ["Si", 0.3333, 0.5, 0.4341], ["Si", 0.5, 0.8333, 0.4341], ["Si", 0.5, 0.3333, 0.4341], ["Si", 0.6667, 0.6667, 0.4341], ["Si", 0.8333, 0.0, 0.4341], ["Si", 0.6667, 0.1667, 0.4341], ["Si", 0.8333, 0.5, 0.4341], ["Si", 0.0, 0.8333, 0.4341], ["Si", 0.0, 0.3333, 0.4341], ["C", 1.0, 0.5, 0.4205], ["C", 0.1667, 0.8333, 0.4205], ["C", 0.0, 0.0, 0.4205], ["C", 0.1667, 0.3333, 0.4205], ["C", 0.3333, 0.6667, 0.4205], ["C", 0.3333, 0.1667, 0.4205], ["C", 0.5, 0.5, 0.4205], ["C", 0.6667, 0.8333, 0.4205], ["C", 0.5, 1.0, 0.4205], ["C", 0.6667, 0.3333, 0.4205], ["C", 0.8333, 0.6667, 0.4205], ["C", 0.8333, 0.1667, 0.4205], ["Si", 1.0, 0.5, 0.3791], ["Si", 0.1667, 0.8333, 0.3791], ["Si", 0.0, 0.0, 0.3791], ["Si", 0.1667, 0.3333, 0.3791], ["Si", 0.3333, 0.6667, 0.3791], ["Si", 0.3333, 0.1667, 0.3791], ["Si", 0.5, 0.5, 0.3791], ["Si", 0.6667, 0.8333, 0.3791], ["Si", 0.5, 1.0, 0.3791], ["Si", 0.6667, 0.3333, 0.3791], ["Si", 0.8333, 0.6667, 0.3791], ["Si", 0.8333, 0.1667, 0.3791], ["C", 0.1667, 0.6667, 0.3653], ["C", 0.3333, 0.0, 0.3653], ["C", 0.1667, 0.1667, 0.3653], ["C", 0.3333, 0.5, 0.3653], ["C", 0.5, 0.8333, 0.3653], ["C", 0.5, 0.3333, 0.3653], ["C", 0.6667, 0.6667, 0.3653], ["C", 0.8333, 0.0, 0.3653], ["C", 0.6667, 0.1667, 0.3653], ["C", 0.8333, 0.5, 0.3653], ["C", 0.0, 0.8333, 0.3653], ["C", 0.0, 0.3333, 0.3653], ["H", 0.1667, 0.6667, 0.3419], ["H", 0.3333, 0.0, 0.3419], ["H", 0.1667, 0.1667, 0.3419], ["H", 0.3333, 0.5, 0.3419], ["H", 0.5, 0.8333, 0.3419], ["H", 0.5, 0.3333, 0.3419], ["H", 0.6667, 0.6667, 0.3419], ["H", 0.8333, 0.0, 0.3419], ["H", 0.6667, 0.1667, 0.3419], ["H", 0.8333, 0.5, 0.3419], ["H", 0.0, 0.8333, 0.3419], ["H", 0.0, 0.3333, 0.3419], ["Si", 0.0005, 0.4992, 0.9994], ["Si", 0.1692, 0.8408, 0.9993], ["Si", 0.9983, 0.0012, 0.9988], ["Si", 0.1667, 0.3396, 0.9993], ["Si", 0.333, 0.6738, 0.9991], ["Si", 0.3334, 0.1726, 0.0001], ["Si", 0.5023, 0.5145, 0.0001], ["Si", 0.6679, 0.8414, 0.0007], ["Si", 0.4969, 0.0061, 0.9983], ["Si", 0.6692, 0.3455, 0.9977], ["Si", 0.8362, 0.6747, 0.0018], ["Si", 0.8374, 0.1716, 0.0004], ["C", 0.1654, 0.6718, 0.0131], ["C", 0.3337, 0.0053, 0.0142], ["C", 0.1651, 0.1695, 0.013], ["C", 0.3328, 0.5062, 0.0139], ["C", 0.5004, 0.8408, 0.0135], ["C", 0.501, 0.3419, 0.0127], ["C", 0.6696, 0.6751, 0.015], ["C", 0.8352, 0.0045, 0.0143], ["C", 0.6669, 0.1735, 0.0116], ["C", 0.8349, 0.5056, 0.0136], ["C", 0.0039, 0.8397, 0.014], ["C", 0.0003, 0.3356, 0.0152], ["Si", 0.1662, 0.6675, 0.0544], ["Si", 0.3333, 0.0003, 0.0549], ["Si", 0.1659, 0.1669, 0.0544], ["Si", 0.333, 0.5011, 0.0547], ["Si", 0.4999, 0.8349, 0.0546], ["Si", 0.5004, 0.3349, 0.0543], ["Si", 0.6668, 0.668, 0.0554], ["Si", 0.8341, 0.0008, 0.0551], ["Si", 0.6666, 0.168, 0.0539], ["Si", 0.8333, 0.5002, 0.0546], ["Si", 0.0011, 0.8347, 0.055], ["Si", 0.0003, 0.3336, 0.0552], ["C", 0.1667, 0.5, 0.0687], ["C", 0.3333, 0.8333, 0.0687], ["C", 0.1667, 1.0, 0.0687], ["C", 0.3333, 0.3333, 0.0687], ["C", 0.5, 0.6667, 0.0687], ["C", 0.5, 0.1667, 0.0687], ["C", 0.6667, 0.5, 0.0687], ["C", 0.8333, 0.8333, 0.0687], ["C", 0.6667, 1.0, 0.0687], ["C", 0.8333, 0.3333, 0.0687], ["C", 0.0, 0.6667, 0.0687], ["C", 0.0, 0.1667, 0.0687], ["Si", 0.1667, 0.5, 0.1101], ["Si", 0.3333, 0.8333, 0.1101], ["Si", 0.1667, 1.0, 0.1101], ["Si", 0.3333, 0.3333, 0.1101], ["Si", 0.5, 0.6667, 0.1101], ["Si", 0.5, 0.1667, 0.1101], ["Si", 0.6667, 0.5, 0.1101], ["Si", 0.8333, 0.8333, 0.1101], ["Si", 0.6667, 1.0, 0.1101], ["Si", 0.8333, 0.3333, 0.1101], ["Si", 0.0, 0.6667, 0.1101], ["Si", 0.0, 0.1667, 0.1101], ["C", 0.1667, 0.6667, 0.1239], ["C", 0.3333, 0.0, 0.1239], ["C", 0.1667, 0.1667, 0.1239], ["C", 0.3333, 0.5, 0.1239], ["C", 0.5, 0.8333, 0.1239], ["C", 0.5, 0.3333, 0.1239], ["C", 0.6667, 0.6667, 0.1239], ["C", 0.8333, 0.0, 0.1239], ["C", 0.6667, 0.1667, 0.1239], ["C", 0.8333, 0.5, 0.1239], ["C", 0.0, 0.8333, 0.1239], ["C", 0.0, 0.3333, 0.1239], ["Si", 0.1667, 0.6667, 0.1652], ["Si", 0.3333, 0.0, 0.1652], ["Si", 0.1667, 0.1667, 0.1652], ["Si", 0.3333, 0.5, 0.1652], ["Si", 0.5, 0.8333, 0.1652], ["Si", 0.5, 0.3333, 0.1652], ["Si", 0.6667, 0.6667, 0.1652], ["Si", 0.8333, 0.0, 0.1652], ["Si", 0.6667, 0.1667, 0.1652], ["Si", 0.8333, 0.5, 0.1652], ["Si", 0.0, 0.8333, 0.1652], ["Si", 0.0, 0.3333, 0.1652], ["C", 1.0, 0.5, 0.1789], ["C", 0.1667, 0.8333, 0.1789], ["C", 0.0, 0.0, 0.1789], ["C", 0.1667, 0.3333, 0.1789], ["C", 0.3333, 0.6667, 0.1789], ["C", 0.3333, 0.1667, 0.1789], ["C", 0.5, 0.5, 0.1789], ["C", 0.6667, 0.8333, 0.1789], ["C", 0.5, 1.0, 0.1789], ["C", 0.6667, 0.3333, 0.1789], ["C", 0.8333, 0.6667, 0.1789], ["C", 0.8333, 0.1667, 0.1789], ["Si", 1.0, 0.5, 0.2203], ["Si", 0.1667, 0.8333, 0.2203], ["Si", 0.0, 0.0, 0.2203], ["Si", 0.1667, 0.3333, 0.2203], ["Si", 0.3333, 0.6667, 0.2203], ["Si", 0.3333, 0.1667, 0.2203], ["Si", 0.5, 0.5, 0.2203], ["Si", 0.6667, 0.8333, 0.2203], ["Si", 0.5, 1.0, 0.2203], ["Si", 0.6667, 0.3333, 0.2203], ["Si", 0.8333, 0.6667, 0.2203], ["Si", 0.8333, 0.1667, 0.2203], ["C", 0.1667, 0.6667, 0.2341], ["C", 0.3333, 0.0, 0.2341], ["C", 0.1667, 0.1667, 0.2341], ["C", 0.3333, 0.5, 0.2341], ["C", 0.5, 0.8333, 0.2341], ["C", 0.5, 0.3333, 0.2341], ["C", 0.6667, 0.6667, 0.2341], ["C", 0.8333, 0.0, 0.2341], ["C", 0.6667, 0.1667, 0.2341], ["C", 0.8333, 0.5, 0.2341], ["C", 0.0, 0.8333, 0.2341], ["C", 0.0, 0.3333, 0.2341], ["H", 0.1667, 0.6667, 0.2575], ["H", 0.3333, 0.0, 0.2575], ["H", 0.1667, 0.1667, 0.2575], ["H", 0.3333, 0.5, 0.2575], ["H", 0.5, 0.8333, 0.2575], ["H", 0.5, 0.3333, 0.2575], ["H", 0.6667, 0.6667, 0.2575], ["H", 0.8333, 0.0, 0.2575], ["H", 0.6667, 0.1667, 0.2575], ["H", 0.8333, 0.5, 0.2575], ["H", 0.0, 0.8333, 0.2575], ["H", 0.0, 0.3333, 0.2575], ["Ge", 0.8572, 0.5186, 0.6545], ["O", 0.8773, 0.1454, 0.6975], ["O", 0.6203, 0.5388, 0.9178], ["O", 0.8372, 0.4155, 0.6872], ["Ge", 0.7429, 0.5371, 0.748], ["O", 0.6087, 0.0859, 0.8698], ["O", 0.1239, 0.8063, 0.7334], ["O", 0.8534, 0.1649, 0.9648], ["O", 0.0285, 0.6202, 0.8713], ["O", 0.7947, 0.8269, 0.9238], ["O", 0.6999, 0.3357, 0.8364], ["Al", 0.5104, 0.6423, 0.6545], ["O", 0.1762, 0.1774, 0.8767], ["O", 0.9886, 0.1692, 0.9212], ["Ge", 0.3324, 0.0237, 0.9446], ["O", 0.6977, 0.4798, 0.783], ["Al", 0.2368, 0.9965, 0.8149], ["O", 0.1846, 0.3412, 0.6334], ["Al", 0.2551, 0.6222, 0.6742], ["O", 0.3354, 0.0764, 0.9094], ["O", 0.1537, 0.8311, 0.6336], ["O", 0.3255, 0.126, 0.7312], ["O", 0.8515, 0.042, 0.7689], ["Al", 0.0226, 0.6375, 0.7109], ["O", 0.9145, 0.3615, 0.9148], ["Al", 0.0092, 0.3276, 0.9447], ["O", 0.6964, 0.3757, 0.6365], ["O", 0.91, 0.535, 0.7421], ["O", 0.6744, 0.882, 0.7207], ["O", 0.6715, 0.3636, 0.9625], ["Ge", 0.3085, 0.9269, 0.6596], ["O", 0.9397, 0.646, 0.8177], ["Al", 0.8053, 0.4655, 0.81], ["O", 0.1332, 0.1929, 0.6777], ["Ge", 0.6182, 0.6796, 0.9381], ["Ge", 0.7818, 0.2446, 0.7025], ["O", 0.1589, 0.343, 0.9646], ["O", 0.1231, 0.5586, 0.7012], ["O", 0.1748, 0.5648, 0.9161], ["Al", 0.491, 0.2429, 0.7126], ["O", 0.5962, 0.8233, 0.8639], ["O", 0.2207, 0.8932, 0.7823], ["O", 0.5758, 0.8134, 0.7831], ["Al", 0.8286, 0.0109, 0.9401], ["O", 0.9184, 0.3958, 0.7976], ["O", 0.3363, 0.6553, 0.6359], ["Ge", 0.0085, 0.1625, 0.8826], ["O", 0.8051, 0.8976, 0.8199], ["O", 0.0736, 0.3079, 0.7605], ["O", 0.8476, 0.2667, 0.7391], ["Al", 0.296, 0.296, 0.6547], ["O", 0.8345, 0.6879, 0.9664], ["Al", 0.2179, 0.1925, 0.7105], ["O", 0.173, 0.8631, 0.9627], ["O", 0.0382, 0.2225, 0.8209], ["Ge", 0.9431, 0.8075, 0.9374], ["O", 0.5114, 0.5526, 0.9659], ["Ge", 0.2352, 0.7713, 0.7571], ["Ge", 0.036, 0.3889, 0.8324], ["Al", 0.4531, 0.4903, 0.7083], ["O", 0.9003, 0.9789, 0.8771], ["O", 0.9136, 0.2456, 0.8668], ["O", 0.8514, 0.673, 0.6342], ["O", 0.0644, 0.0723, 0.7338], ["Ge", 0.1498, 0.246, 0.7917], ["O", 0.1918, 0.9704, 0.6784], ["Ge", 0.7668, 0.846, 0.8562], ["O", 0.9521, 0.6805, 0.6801], ["O", 0.4816, 0.4859, 0.6346], ["O", 0.7098, 0.0422, 0.9139], ["O", 0.9989, 0.9882, 0.6352], ["Al", 0.3412, 0.7035, 0.9274], ["O", 0.2866, 0.3655, 0.7273], ["Al", 0.2741, 0.4721, 0.7553], ["O", 0.5947, 0.1643, 0.704], ["Ge", 0.7055, 0.444, 0.9273], ["O", 0.0641, 0.8759, 0.909], ["O", 0.409, 0.0907, 0.8284], ["O", 0.9948, 0.4703, 0.9652], ["O", 0.333, 0.8087, 0.6808], ["O", 0.3316, 0.1654, 0.9647], ["Al", 0.7607, 0.2198, 0.8936], ["O", 0.3658, 0.5456, 0.6806], ["Al", 0.9504, 0.0943, 0.6646], ["O", 0.676, 0.8554, 0.9651], ["Al", 0.1695, 0.9978, 0.7518], ["O", 0.6661, 0.3119, 0.9021], ["O", 0.6651, 0.0816, 0.8096], ["O", 0.3284, 0.1745, 0.6339], ["Al", 0.1838, 0.0212, 0.8865], ["O", 0.1747, 0.5825, 0.7625], ["Ge", 0.5345, 0.7976, 0.7463], ["O", 0.4055, 0.3098, 0.6873], ["O", 0.9759, 0.9776, 0.9628], ["Al", 0.0144, 0.8555, 0.6599], ["Al", 0.9745, 0.419, 0.761], ["O", 0.619, 0.6367, 0.6869], ["O", 0.1733, 0.0899, 0.7893], ["Ge", 0.0127, 0.55, 0.9064], ["Ge", 0.7559, 0.7866, 0.7056], ["O", 0.3062, 0.4128, 0.7893], ["O", 0.8955, 0.6016, 0.9237], ["O", 0.4662, 0.0045, 0.637], ["O", 0.5077, 0.7203, 0.917], ["O", 0.5868, 0.4268, 0.7268], ["Ge", 0.5591, 0.9141, 0.8921], ["O", 0.1312, 0.9129, 0.8489], ["O", 0.6408, 0.8011, 0.6364], ["O", 0.3865, 0.8584, 0.9054], ["O", 0.4104, 0.8594, 0.7437], ["O", 0.0012, 0.5142, 0.6354], ["Ge", 0.7286, 0.9703, 0.7966], ["Ge", 0.9743, 0.7265, 0.8514], ["O", 0.8949, 0.9051, 0.6824], ["O", 0.4478, 0.6112, 0.7396], ["O", 0.335, 0.6935, 0.9648], ["O", 0.8022, 0.7163, 0.7362], ["Ge", 0.5899, 0.1494, 0.8348], ["Al", 0.9354, 0.1447, 0.7382], ["O", 0.8606, 0.1504, 0.6383], ["O", 0.4758, 0.0108, 0.9626], ["O", 0.8084, 0.7085, 0.863]]}, "structure_after_r2scan": {"lattice_angstrom": [[9.228, 5.328, 0.0], [-9.228, 5.328, 0.0], [0.0, 0.0, 45.723]], "sites_fractional": [["Si", 0.0008, 0.4985, 0.5993], ["Si", 0.1645, 0.8298, 0.5976], ["Si", 0.9998, 0.9963, 0.5993], ["Si", 0.1697, 0.3335, 0.5989], ["Si", 0.3327, 0.6616, 0.6004], ["Si", 0.3314, 0.1647, 0.5988], ["Si", 0.497, 0.4928, 0.5986], ["Si", 0.6616, 0.8256, 0.6014], ["Si", 0.4934, 0.9987, 0.6017], ["Si", 0.6717, 0.3381, 0.6012], ["Si", 0.8348, 0.6654, 0.5984], ["Si", 0.8391, 0.1604, 0.6034], ["C", 0.1672, 0.6635, 0.5857], ["C", 0.3306, 0.9974, 0.5851], ["C", 0.1636, 0.1631, 0.5847], ["C", 0.3342, 0.4989, 0.5844], ["C", 0.4978, 0.8325, 0.5871], ["C", 0.5015, 0.3292, 0.5855], ["C", 0.6652, 0.6618, 0.5859], ["C", 0.8296, 0.9928, 0.5867], ["C", 0.668, 0.1646, 0.5895], ["C", 0.8347, 0.4989, 0.5849], ["C", 0.9991, 0.8311, 0.5846], ["C", 0.9985, 0.3298, 0.5866], ["Si", 0.1674, 0.6661, 0.5445], ["Si", 0.3334, 1.0, 0.5443], ["Si", 0.1662, 0.1663, 0.5442], ["Si", 0.3339, 0.5005, 0.5441], ["Si", 0.5, 0.8338, 0.5454], ["Si", 0.501, 0.3331, 0.5445], ["Si", 0.6666, 0.6663, 0.5447], ["Si", 0.8326, 0.9991, 0.5452], ["Si", 0.6676, 0.1665, 0.5461], ["Si", 0.8337, 0.4999, 0.5443], ["Si", 0.0001, 0.8335, 0.5439], ["Si", 0.9996, 0.3326, 0.5451], ["C", 0.1667, 0.5, 0.5306], ["C", 0.3333, 0.8333, 0.5306], ["C", 0.1667, 1.0, 0.5306], ["C", 0.3333, 0.3333, 0.5306], ["C", 0.5, 0.6667, 0.5306], ["C", 0.5, 0.1667, 0.5306], ["C", 0.6667, 0.5, 0.5306], ["C", 0.8333, 0.8333, 0.5306], ["C", 0.6667, 1.0, 0.5306], ["C", 0.8333, 0.3333, 0.5306], ["C", 0.0, 0.6667, 0.5306], ["C", 0.0, 0.1667, 0.5306], ["Si", 0.1667, 0.5, 0.4892], ["Si", 0.3333, 0.8333, 0.4892], ["Si", 0.1667, 1.0, 0.4892], ["Si", 0.3333, 0.3333, 0.4892], ["Si", 0.5, 0.6667, 0.4892], ["Si", 0.5, 0.1667, 0.4892], ["Si", 0.6667, 0.5, 0.4892], ["Si", 0.8333, 0.8333, 0.4892], ["Si", 0.6667, 1.0, 0.4892], ["Si", 0.8333, 0.3333, 0.4892], ["Si", 0.0, 0.6667, 0.4892], ["Si", 0.0, 0.1667, 0.4892], ["C", 0.1667, 0.6667, 0.4754], ["C", 0.3333, 0.0, 0.4754], ["C", 0.1667, 0.1667, 0.4754], ["C", 0.3333, 0.5, 0.4754], ["C", 0.5, 0.8333, 0.4754], ["C", 0.5, 0.3333, 0.4754], ["C", 0.6667, 0.6667, 0.4754], ["C", 0.8333, 0.0, 0.4754], ["C", 0.6667, 0.1667, 0.4754], ["C", 0.8333, 0.5, 0.4754], ["C", 0.0, 0.8333, 0.4754], ["C", 0.0, 0.3333, 0.4754], ["Si", 0.1667, 0.6667, 0.4341], ["Si", 0.3333, 0.0, 0.4341], ["Si", 0.1667, 0.1667, 0.4341], ["Si", 0.3333, 0.5, 0.4341], ["Si", 0.5, 0.8333, 0.4341], ["Si", 0.5, 0.3333, 0.4341], ["Si", 0.6667, 0.6667, 0.4341], ["Si", 0.8333, 0.0, 0.4341], ["Si", 0.6667, 0.1667, 0.4341], ["Si", 0.8333, 0.5, 0.4341], ["Si", 0.0, 0.8333, 0.4341], ["Si", 0.0, 0.3333, 0.4341], ["C", 1.0, 0.5, 0.4205], ["C", 0.1667, 0.8333, 0.4205], ["C", 0.0, 0.0, 0.4205], ["C", 0.1667, 0.3333, 0.4205], ["C", 0.3333, 0.6667, 0.4205], ["C", 0.3333, 0.1667, 0.4205], ["C", 0.5, 0.5, 0.4205], ["C", 0.6667, 0.8333, 0.4205], ["C", 0.5, 1.0, 0.4205], ["C", 0.6667, 0.3333, 0.4205], ["C", 0.8333, 0.6667, 0.4205], ["C", 0.8333, 0.1667, 0.4205], ["Si", 1.0, 0.5, 0.3791], ["Si", 0.1667, 0.8333, 0.3791], ["Si", 0.0, 0.0, 0.3791], ["Si", 0.1667, 0.3333, 0.3791], ["Si", 0.3333, 0.6667, 0.3791], ["Si", 0.3333, 0.1667, 0.3791], ["Si", 0.5, 0.5, 0.3791], ["Si", 0.6667, 0.8333, 0.3791], ["Si", 0.5, 1.0, 0.3791], ["Si", 0.6667, 0.3333, 0.3791], ["Si", 0.8333, 0.6667, 0.3791], ["Si", 0.8333, 0.1667, 0.3791], ["C", 0.1667, 0.6667, 0.3653], ["C", 0.3333, 0.0, 0.3653], ["C", 0.1667, 0.1667, 0.3653], ["C", 0.3333, 0.5, 0.3653], ["C", 0.5, 0.8333, 0.3653], ["C", 0.5, 0.3333, 0.3653], ["C", 0.6667, 0.6667, 0.3653], ["C", 0.8333, 0.0, 0.3653], ["C", 0.6667, 0.1667, 0.3653], ["C", 0.8333, 0.5, 0.3653], ["C", 0.0, 0.8333, 0.3653], ["C", 0.0, 0.3333, 0.3653], ["H", 0.1667, 0.6667, 0.3419], ["H", 0.3333, 0.0, 0.3419], ["H", 0.1667, 0.1667, 0.3419], ["H", 0.3333, 0.5, 0.3419], ["H", 0.5, 0.8333, 0.3419], ["H", 0.5, 0.3333, 0.3419], ["H", 0.6667, 0.6667, 0.3419], ["H", 0.8333, 0.0, 0.3419], ["H", 0.6667, 0.1667, 0.3419], ["H", 0.8333, 0.5, 0.3419], ["H", 0.0, 0.8333, 0.3419], ["H", 0.0, 0.3333, 0.3419], ["Si", 0.0002, 0.4954, 0.9987], ["Si", 0.168, 0.838, 0.9996], ["Si", 0.9988, 0.9991, 0.9996], ["Si", 0.1677, 0.3369, 0.9991], ["Si", 0.3333, 0.6712, 0.9985], ["Si", 0.3341, 0.171, 0.9999], ["Si", 0.5033, 0.5114, 0.9999], ["Si", 0.6677, 0.8383, 0.0005], ["Si", 0.4969, 0.0029, 0.9984], ["Si", 0.669, 0.3415, 0.9976], ["Si", 0.8371, 0.6711, 0.0016], ["Si", 0.8363, 0.1677, 0.0002], ["C", 0.1644, 0.6681, 0.0125], ["C", 0.3331, 0.0026, 0.0141], ["C", 0.1654, 0.1671, 0.013], ["C", 0.3329, 0.5034, 0.0135], ["C", 0.4995, 0.8371, 0.0132], ["C", 0.5008, 0.3391, 0.0126], ["C", 0.67, 0.6719, 0.0146], ["C", 0.8344, 0.0014, 0.0144], ["C", 0.6665, 0.17, 0.0115], ["C", 0.8346, 0.5017, 0.0133], ["C", 0.0029, 0.8365, 0.0143], ["C", 0.9997, 0.3319, 0.0149], ["Si", 0.1663, 0.667, 0.0542], ["Si", 0.3335, 0.0003, 0.0549], ["Si", 0.1663, 0.1669, 0.0545], ["Si", 0.3333, 0.5009, 0.0545], ["Si", 0.5, 0.8344, 0.0545], ["Si", 0.5006, 0.3348, 0.0543], ["Si", 0.6674, 0.6678, 0.0552], ["Si", 0.8341, 0.0006, 0.0551], ["Si", 0.6668, 0.1676, 0.054], ["Si", 0.8339, 0.5, 0.0546], ["Si", 0.0012, 0.8344, 0.0552], ["Si", 0.0004, 0.3334, 0.0551], ["C", 0.1667, 0.5, 0.0687], ["C", 0.3333, 0.8333, 0.0687], ["C", 0.1667, 1.0, 0.0687], ["C", 0.3333, 0.3333, 0.0687], ["C", 0.5, 0.6667, 0.0687], ["C", 0.5, 0.1667, 0.0687], ["C", 0.6667, 0.5, 0.0687], ["C", 0.8333, 0.8333, 0.0687], ["C", 0.6667, 1.0, 0.0687], ["C", 0.8333, 0.3333, 0.0687], ["C", 0.0, 0.6667, 0.0687], ["C", 0.0, 0.1667, 0.0687], ["Si", 0.1667, 0.5, 0.1101], ["Si", 0.3333, 0.8333, 0.1101], ["Si", 0.1667, 1.0, 0.1101], ["Si", 0.3333, 0.3333, 0.1101], ["Si", 0.5, 0.6667, 0.1101], ["Si", 0.5, 0.1667, 0.1101], ["Si", 0.6667, 0.5, 0.1101], ["Si", 0.8333, 0.8333, 0.1101], ["Si", 0.6667, 1.0, 0.1101], ["Si", 0.8333, 0.3333, 0.1101], ["Si", 0.0, 0.6667, 0.1101], ["Si", 0.0, 0.1667, 0.1101], ["C", 0.1667, 0.6667, 0.1239], ["C", 0.3333, 0.0, 0.1239], ["C", 0.1667, 0.1667, 0.1239], ["C", 0.3333, 0.5, 0.1239], ["C", 0.5, 0.8333, 0.1239], ["C", 0.5, 0.3333, 0.1239], ["C", 0.6667, 0.6667, 0.1239], ["C", 0.8333, 0.0, 0.1239], ["C", 0.6667, 0.1667, 0.1239], ["C", 0.8333, 0.5, 0.1239], ["C", 0.0, 0.8333, 0.1239], ["C", 0.0, 0.3333, 0.1239], ["Si", 0.1667, 0.6667, 0.1652], ["Si", 0.3333, 0.0, 0.1652], ["Si", 0.1667, 0.1667, 0.1652], ["Si", 0.3333, 0.5, 0.1652], ["Si", 0.5, 0.8333, 0.1652], ["Si", 0.5, 0.3333, 0.1652], ["Si", 0.6667, 0.6667, 0.1652], ["Si", 0.8333, 0.0, 0.1652], ["Si", 0.6667, 0.1667, 0.1652], ["Si", 0.8333, 0.5, 0.1652], ["Si", 0.0, 0.8333, 0.1652], ["Si", 0.0, 0.3333, 0.1652], ["C", 1.0, 0.5, 0.1789], ["C", 0.1667, 0.8333, 0.1789], ["C", 0.0, 0.0, 0.1789], ["C", 0.1667, 0.3333, 0.1789], ["C", 0.3333, 0.6667, 0.1789], ["C", 0.3333, 0.1667, 0.1789], ["C", 0.5, 0.5, 0.1789], ["C", 0.6667, 0.8333, 0.1789], ["C", 0.5, 1.0, 0.1789], ["C", 0.6667, 0.3333, 0.1789], ["C", 0.8333, 0.6667, 0.1789], ["C", 0.8333, 0.1667, 0.1789], ["Si", 1.0, 0.5, 0.2203], ["Si", 0.1667, 0.8333, 0.2203], ["Si", 0.0, 0.0, 0.2203], ["Si", 0.1667, 0.3333, 0.2203], ["Si", 0.3333, 0.6667, 0.2203], ["Si", 0.3333, 0.1667, 0.2203], ["Si", 0.5, 0.5, 0.2203], ["Si", 0.6667, 0.8333, 0.2203], ["Si", 0.5, 1.0, 0.2203], ["Si", 0.6667, 0.3333, 0.2203], ["Si", 0.8333, 0.6667, 0.2203], ["Si", 0.8333, 0.1667, 0.2203], ["C", 0.1667, 0.6667, 0.2341], ["C", 0.3333, 0.0, 0.2341], ["C", 0.1667, 0.1667, 0.2341], ["C", 0.3333, 0.5, 0.2341], ["C", 0.5, 0.8333, 0.2341], ["C", 0.5, 0.3333, 0.2341], ["C", 0.6667, 0.6667, 0.2341], ["C", 0.8333, 0.0, 0.2341], ["C", 0.6667, 0.1667, 0.2341], ["C", 0.8333, 0.5, 0.2341], ["C", 0.0, 0.8333, 0.2341], ["C", 0.0, 0.3333, 0.2341], ["H", 0.1667, 0.6667, 0.2575], ["H", 0.3333, 0.0, 0.2575], ["H", 0.1667, 0.1667, 0.2575], ["H", 0.3333, 0.5, 0.2575], ["H", 0.5, 0.8333, 0.2575], ["H", 0.5, 0.3333, 0.2575], ["H", 0.6667, 0.6667, 0.2575], ["H", 0.8333, 0.0, 0.2575], ["H", 0.6667, 0.1667, 0.2575], ["H", 0.8333, 0.5, 0.2575], ["H", 0.0, 0.8333, 0.2575], ["H", 0.0, 0.3333, 0.2575], ["Ge", 0.8561, 0.5107, 0.6547], ["O", 0.8755, 0.1302, 0.6974], ["O", 0.6192, 0.5245, 0.9171], ["O", 0.8411, 0.4055, 0.6872], ["Ge", 0.7429, 0.5217, 0.7482], ["O", 0.6088, 0.0656, 0.8693], ["O", 0.1251, 0.7902, 0.7328], ["O", 0.8519, 0.1571, 0.9645], ["O", 0.0286, 0.598, 0.8706], ["O", 0.7982, 0.8184, 0.9244], ["O", 0.7018, 0.3148, 0.8363], ["Al", 0.5165, 0.6349, 0.6548], ["O", 0.175, 0.1579, 0.8766], ["O", 0.986, 0.1521, 0.9213], ["Ge", 0.3329, 0.0192, 0.9453], ["O", 0.6974, 0.4599, 0.7829], ["Al", 0.2362, 0.977, 0.8146], ["O", 0.1859, 0.3372, 0.6334], ["Al", 0.2598, 0.6164, 0.6741], ["O", 0.3366, 0.0599, 0.9093], ["O", 0.1537, 0.8262, 0.6337], ["O", 0.3264, 0.1108, 0.7307], ["O", 0.8443, 0.0217, 0.7676], ["Al", 0.0208, 0.6202, 0.7106], ["O", 0.9125, 0.3412, 0.9137], ["Al", 0.0071, 0.3155, 0.9446], ["O", 0.6951, 0.372, 0.6366], ["O", 0.9108, 0.5203, 0.7425], ["O", 0.6686, 0.8619, 0.7197], ["O", 0.6695, 0.3543, 0.9623], ["Ge", 0.3073, 0.9199, 0.66], ["O", 0.9405, 0.6275, 0.8174], ["Al", 0.8038, 0.4479, 0.8104], ["O", 0.1321, 0.1834, 0.6773], ["Ge", 0.6228, 0.6675, 0.9373], ["Ge", 0.7855, 0.234, 0.7026], ["O", 0.1576, 0.3341, 0.9644], ["O", 0.1272, 0.5483, 0.7008], ["O", 0.1719, 0.5442, 0.916], ["Al", 0.4916, 0.2301, 0.7124], ["O", 0.5965, 0.8036, 0.8629], ["O", 0.2192, 0.8746, 0.7819], ["O", 0.5755, 0.7905, 0.7831], ["Al", 0.8225, 0.9989, 0.9408], ["O", 0.9186, 0.3766, 0.7983], ["O", 0.3343, 0.6492, 0.6359], ["Ge", 0.0082, 0.1426, 0.8833], ["O", 0.8094, 0.8811, 0.8192], ["O", 0.075, 0.2888, 0.7615], ["O", 0.856, 0.2566, 0.7388], ["Al", 0.2946, 0.2889, 0.6546], ["O", 0.8434, 0.681, 0.9659], ["Al", 0.2164, 0.1732, 0.7095], ["O", 0.1677, 0.8607, 0.9627], ["O", 0.0447, 0.207, 0.8211], ["Ge", 0.9544, 0.8155, 0.9397], ["O", 0.5133, 0.5462, 0.9654], ["Ge", 0.2341, 0.7531, 0.7568], ["Ge", 0.0194, 0.3559, 0.8332], ["Al", 0.4525, 0.4751, 0.7079], ["O", 0.8977, 0.9613, 0.8764], ["O", 0.9121, 0.225, 0.8659], ["O", 0.8548, 0.6701, 0.6344], ["O", 0.0646, 0.055, 0.7334], ["Ge", 0.1567, 0.2316, 0.7918], ["O", 0.1896, 0.9633, 0.6786], ["Ge", 0.7672, 0.8267, 0.8554], ["O", 0.952, 0.6697, 0.6803], ["O", 0.4822, 0.4801, 0.6343], ["O", 0.7062, 0.0247, 0.9136], ["O", 0.9971, 0.9811, 0.6351], ["Al", 0.3392, 0.687, 0.9266], ["O", 0.2835, 0.3479, 0.7263], ["Al", 0.2751, 0.4532, 0.7549], ["O", 0.5986, 0.1551, 0.7041], ["Ge", 0.705, 0.4297, 0.9266], ["O", 0.0615, 0.8614, 0.9091], ["O", 0.4096, 0.0713, 0.8273], ["O", 0.9926, 0.4603, 0.9646], ["O", 0.3331, 0.8022, 0.6809], ["O", 0.3317, 0.1618, 0.9644], ["Al", 0.7535, 0.1997, 0.894], ["O", 0.3704, 0.5389, 0.6805], ["Al", 0.9491, 0.0845, 0.6642], ["O", 0.6767, 0.8502, 0.9649], ["Al", 0.1703, 0.9809, 0.7513], ["O", 0.6594, 0.291, 0.9025], ["O", 0.6647, 0.0618, 0.8089], ["O", 0.3262, 0.1686, 0.6336], ["Al", 0.185, 0.0028, 0.8864], ["O", 0.1746, 0.5636, 0.7624], ["Ge", 0.5341, 0.7784, 0.7463], ["O", 0.406, 0.297, 0.6868], ["O", 0.9773, 0.9743, 0.9633], ["Al", 0.0115, 0.8444, 0.6595], ["Al", 0.978, 0.4048, 0.7614], ["O", 0.6228, 0.621, 0.6864], ["O", 0.1753, 0.0733, 0.7892], ["Ge", 0.0096, 0.531, 0.9063], ["Ge", 0.7567, 0.7712, 0.7056], ["O", 0.3135, 0.3962, 0.7886], ["O", 0.8911, 0.5802, 0.9223], ["O", 0.4641, 0.9992, 0.637], ["O", 0.5104, 0.7094, 0.9169], ["O", 0.5867, 0.4129, 0.7267], ["Ge", 0.5577, 0.8913, 0.8917], ["O", 0.1327, 0.8935, 0.8489], ["O", 0.6404, 0.7949, 0.6364], ["O", 0.3815, 0.8351, 0.9028], ["O", 0.4102, 0.8404, 0.744], ["O", 0.9988, 0.507, 0.6352], ["Ge", 0.7275, 0.9491, 0.7962], ["Ge", 0.9754, 0.7069, 0.8513], ["O", 0.8928, 0.8918, 0.6822], ["O", 0.4477, 0.5923, 0.7393], ["O", 0.3331, 0.6864, 0.964], ["O", 0.802, 0.7012, 0.7364], ["Ge", 0.5893, 0.1283, 0.8344], ["Al", 0.9375, 0.1294, 0.7382], ["O", 0.8615, 0.145, 0.6381], ["O", 0.4742, 0.0033, 0.9625], ["O", 0.8089, 0.6894, 0.8621]]}, "definitions": "The barrier for holes is the channel's valence edge less the insulator's, and that for electrons is the insulator's conduction edge less the channel's. By our own rule, the glass's valence edge passes over one filled level for every 20 anions, which in oxides usually puts it 0.2 to 0.7 eV under the highest, and with nitrogen can put it further. Its conduction edge passes over up to as many empty levels that are spread over fewer than ten atoms.", "notes_on_the_results": {"why_null": "Most of this design's stacks have no gap, so charge can cross their interfaces and pin the line-up. The mean barriers are left null, as are those of each stack with no gap."}, "run_times": ["r²SCAN and HSE06 on the channel's crystal (8 atoms): 8 s on 16 vCPUs (Intel Xeon).", "melt, quench and vibrations of the glass with PET-MAD, 6 runs (121 atoms): 3,716 to 3,879 s each on 4 vCPUs (AMD EPYC).", "r²SCAN relaxation of the glass in the DFT code, 6 runs (121 atoms): 170 to 587 s each on 16 vCPUs (AMD EPYC, Intel Xeon).", "levels of the glass in the DFT code, once with HSE06 and twice with dielectric-dependent PBE0, 6 runs (121 atoms): 421 to 585 s each on 16 vCPUs (AMD EPYC, Intel Xeon).", "melt and quench of the insulator on the channel with PET-MAD, 10 runs (290 atoms): 1,272 to 2,353 s each on 16 vCPUs (AMD EPYC).", "r²SCAN relaxation of the stack in the DFT code, 10 runs (386 atoms): 254 to 558 s each on 16 vCPUs (AMD EPYC, Intel Xeon)."]}